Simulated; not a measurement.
{"formula": "Mg3ZnSe4", "space_group": "P-43m", "property": "surface energy and band edges", "of": {"face": "(2 1 1)", "terminations": ["Mg2Se2, with MgZnSe2 at 1.16 Å beneath it as cut", "MgZnSe2, with Mg2Se2 at 1.16 Å beneath it as cut"]}, "method": {"name": "r²SCAN+rVV10 on a slab", "program": "dft"}, "notes": ["The cut breaks 8.3 Mg–Se (2.56 Å) and 1.2 Zn–Se (2.47 Å) bonds per nm², for the two new faces together.", "The slab's two sides differ, so its energy and stress are their means, and any pair of numbers is in the order of the terminations.", "The slab is bare and stoichiometric. A learned potential (PET-OMat) chose its cut.", "The remaining notes are on the crystal's structure and ground state.", "The gap in r²SCAN+rVV10 is typically 20 to 30% too narrow, by our tests."], "caution": "Some of these results are doubtful; see the notes after them.", "structure": {"cell": {"a": 5.857}, "sites": [["Mg", "3c", 0, 0.5, 0.5], ["Zn", "1a", 0, 0, 0], ["Se", "4e", 0.2434, 0.2434, 0.2434]], "relaxed_in": "r²SCAN+rVV10", "starting_structure": "a calculated one from the Alexandria database", "slab": {"atoms": 64, "thickness_A": 19.1, "surface_cell": {"a": 8.28, "b": 10.15, "gamma": 90.0}}}, "values": {"mean_surface_energy_J_per_m2": null, "ionisation_energy_eV": null, "electron_affinity_eV": null}, "ground_state": {"method": "r²SCAN+rVV10", "program": "dft", "energy_above_hull_meV_per_atom": 31, "magnetic_order": "none"}, "notes_on_the_results": {"notes": ["As cut, the slab has an electric field inside, from a polar cut or from charge that passes between its sides, and it wasn't relaxed. Another termination of this face needn't have one. Such a field tilts a slab's levels, and makes its energy depend on its thickness. So its figures are unreliable, and none is given as a value."], "on_the_method": {"known_error": "None applies, since it gives no value."}}, "run_times": {"this_property": ["The learned potential PET-OMat, first guess at the structure, which DFT may not use (8 atoms): 7 s on 4 vCPUs (Intel Xeon).", "The learned potential PET-OMat, screening and relaxations of candidate slabs, 4 runs (at most 128 atoms): from 54 s (1 face) to 3.5 min (9 faces) on 16 vCPUs, summing to 6.7 min.", "r²SCAN+rVV10 single point, 14 runs: from 14 s (32 atoms, 16 k-points, cell with vacuum) to 7.1 min (96 atoms, 21 k-points, cell with vacuum) on 16 vCPUs (AMD EPYC), summing to 27 min.", "r²SCAN+rVV10 single point, 9 runs: from 11 s (8 atoms, 162 k-points) to 1.8 min (8 atoms, 1,176 k-points) on 4 vCPUs, summing to 5.5 min.", "r²SCAN+rVV10 relaxation in a fixed cell (24 atoms, 6 k-points, cell with vacuum, 4 steps): 37 s on 4 vCPUs (AMD EPYC 9R45).", "r²SCAN+rVV10 relaxation in a fixed cell, 5 runs (cell with vacuum): from 13 s (24 atoms, 9 k-points, 5 steps) to 2.6 min (64 atoms, 4 k-points, 13 steps) on 16 vCPUs (AMD EPYC), summing to 4.1 min.", "r²SCAN+rVV10 single point with band energies, 3 runs (cell with vacuum): from 27 s (32 atoms, 16 k-points, bands at 20 k-points) to 4.4 min (64 atoms, 6 k-points, bands at 17 k-points) on 16 vCPUs (AMD EPYC), summing to 5.9 min.", "r²SCAN+rVV10 single point with band energies, 2 runs (8 atoms, bands at 1 k-point): 6 s (32 k-points) and 7 s (54 k-points) on 4 vCPUs (AMD EPYC).", "HSE06 single point (8 atoms, 54 k-points): 16 s on 16 vCPUs (AMD EPYC).", "HSE06 single point, 3 runs (cell with vacuum): from 3.6 min (24 atoms, 9 k-points) to 22 min (40 atoms, 4 k-points) on 16 vCPUs (AMD EPYC), summing to 32 min.", "Together these used 21 vCPU-hours.", "These runs were for 6 cuts of its faces together."]}}